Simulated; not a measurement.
{"material": "amorphous SiO₂/largely crystalline HfO₂ with an oxide layer of 50% Nb and 50% Tl", "family": "dipole layers between amorphous silica and largely crystalline hafnia", "design": {"dopant": "Nb", "codopant": "Tl", "share": 50}, "added_cations_1e14_per_cm2": {"Nb": 3.63, "Tl": 3.63}, "method": "Learned potentials made this structure. NEP89 quenched the two films, and PET-MAD relaxed them, and then, with every mass set to 25 u, melted the middle of the stack at 5000 K, held it at 3200 K for 4.5 ps, cooled it to 1400 K in 9 ps and then to 100 K, and relaxed it. r²SCAN at 500 eV (PAW, Γ point, dipole correction) then relaxed it for up to 12 steps, towards 0.12 eV/Å. Atoms tagged 0 stayed where the potentials put them, and those tagged 2 moved as one body. The undoped stacks' and crystalline oxides' values were calculated beforehand in the DFT code, with the same PAW files. A threshold shift is the vacuum step of a blank, which is the same stack with a layer of HfO₂, less this stack's.", "check_against_measurements": "This method missed its check: for six elements, differences between mean shifts were 0.32 V off, where 0.25 was allowed and predicting no change gives 0.44. That supports a large change's direction, and not its size. The other quantities are unchecked. No measured shift was compared for Nb. No measured shift was compared for Tl.", "limits": "There is no silicon channel, gate metal or fixed charge, and the layer was put at the interface by hand. The potentials have no explicit long-range electrostatics. PET-MAD's energies favour large dipoles more than r²SCAN's do, so it probably exaggerates differences between layers. The slab's free faces can set its gap. The melt's height is fixed by an assumed volume for each oxide, which the added thickness mostly repeats.", "note": "This is one small glass. Its step scatters from glass to glass by 0.6 to 1.2 V, depending on the layer, so only the mean of many is a prediction. A state's shares are as the DFT code divides it among the atoms, and another division would give other shares.", "zero_of_the_shifts": "The blank only adds HfO₂ to HfO₂, which should shift nothing, yet its vacuum step lies 0.26 ± 0.05 V from that of the stack with no layer, for an unknown cause. So the zero of these shifts is unsure by about that much, and those from the blank were mostly more negative than the measured ones.", "threshold_shift_of_all_cells_V": {"mean": -0.577, "standard_error": 0.077, "cells": 125, "mean_from_the_stack_with_no_layer": -0.313}, "r2SCAN": {"vacuum_step_hafnia_less_silica_eV": -0.545, "slab_gap_eV": 3.34, "highest_filled_state_shares": {"Si": 0.03, "O": 0.69, "Hf": 0.0, "Nb": 0.01, "Tl": 0.27}, "lowest_empty_state_shares": {"Si": 0.01, "O": 0.33, "Hf": 0.06, "Nb": 0.53, "Tl": 0.07}, "threshold_shift_V": 0.149, "largest_force_left_eV_per_angstrom": 0.118, "dopants": {"Nb": {"effective_coordination_number": 5.41, "oxygen_bond_angstrom": 1.956, "share_of_its_oxygens_on_Si": 0.47, "share_of_its_oxygens_on_Hf": 0.47}, "Tl": {"effective_coordination_number": 4.64, "oxygen_bond_angstrom": 2.743, "share_of_its_oxygens_on_Si": 0.67, "share_of_its_oxygens_on_Hf": 0.38}}, "Si_O_Si_bridges": 42, "oxygens_on_one_Si": 12, "O_O_bonds": 0}, "structure_from_the_learned_potentials": {"cell_angstrom": [10.5, 10.5, 30.0], "elements": "Si O O Si Si Si Si O O Si Si O Si O O O O O O Si O O Si O O O O Si O Si O Si O O O O O O Si O O O Si O Si O Si Si O Si O Si Si O O Si O O O O O O O Si O Si O O O O O O O O O O Hf O O O O O O Hf Hf O Hf Hf Hf Hf O Hf O O Hf Hf Hf O O O O O O Hf Hf O O O O O O O Hf O O Hf O O O O O Hf O Hf O O O O O O O Hf O Hf O Hf Hf O O O Hf O Hf Hf Nb O Nb O O O O O O O O O Tl O Tl Nb O Nb Tl Tl", "tags": "11100111110010101000110110011010100010101011100001110010100110110111010111121121121111111211121121112122112111212211122121112212122112112111221111111111111111111111", "positions_angstrom": [[1.044, 10.372, 12.984], [4.555, 5.0, 10.269], [3.378, 7.321, 11.608], [3.596, 3.694, 6.419], [5.059, 10.08, 8.239], [7.265, 5.22, 12.885], [8.504, 2.451, 14.534], [10.149, 9.998, 12.148], [3.776, 2.265, 13.083], [1.8, 7.748, 11.913], [6.963, 6.134, 8.006], [6.933, 4.547, 8.297], [10.135, 9.228, 10.683], [4.485, 0.013, 5.028], [1.621, 3.299, 12.701], [4.47, 0.942, 7.543], [8.64, 1.094, 15.449], [0.477, 1.61, 7.686], [4.698, 9.013, 7.091], [1.615, 8.083, 6.878], [8.039, 1.941, 13.055], [10.306, 5.888, 9.119], [4.222, 6.594, 6.372], [7.85, 3.169, 10.634], [4.672, 6.009, 16.959], [10.227, 4.294, 7.028], [6.672, 10.283, 8.405], [5.43, 10.197, 11.241], [1.853, 0.814, 11.908], [5.058, 1.201, 6.025], [6.342, 3.887, 12.527], [3.952, 9.093, 5.627], [10.0, 10.334, 9.514], [4.401, 7.62, 5.091], [2.312, 8.982, 5.668], [0.42, 6.954, 6.805], [3.645, 5.033, 12.757], [8.428, 6.353, 7.304], [4.279, 3.545, 9.548], [5.656, 6.439, 7.114], [1.038, 8.401, 10.628], [4.059, 3.789, 7.966], [2.623, 2.232, 11.931], [3.229, 2.689, 10.49], [7.141, 3.202, 9.178], [4.502, 2.638, 5.575], [7.608, 0.792, 7.506], [0.862, 3.185, 7.503], [8.03, 2.126, 8.378], [7.373, 7.653, 10.732], [1.85, 8.926, 13.065], [0.798, 4.9, 9.944], [9.959, 5.845, 7.544], [2.048, 3.235, 6.403], [8.918, 8.156, 10.722], [10.395, 0.1, 7.94], [6.905, 7.082, 9.308], [1.39, 3.783, 8.93], [3.802, 5.15, 5.77], [4.593, 10.042, 9.805], [6.235, 1.142, 11.483], [8.996, 0.065, 7.077], [10.498, 4.394, 11.215], [3.486, 5.673, 11.31], [0.916, 9.347, 7.679], [7.037, 2.519, 11.894], [5.645, 2.691, 9.52], [6.546, 8.981, 11.123], [6.688, 1.162, 6.19], [2.14, 5.63, 10.406], [2.917, 7.122, 7.286], [7.099, 6.483, 11.841], [3.67, 0.076, 20.901], [9.718, 6.104, 17.479], [6.427, 9.185, 16.255], [6.762, 0.413, 24.972], [5.892, 7.852, 17.648], [1.332, 1.122, 20.616], [8.692, 6.189, 23.331], [8.976, 10.224, 20.458], [1.108, 2.271, 18.072], [9.956, 4.149, 22.59], [0.791, 0.443, 14.444], [10.378, 0.499, 19.165], [8.655, 6.645, 19.158], [1.638, 4.935, 14.576], [0.092, 4.224, 18.627], [5.167, 7.253, 20.548], [0.204, 2.544, 21.654], [5.29, 5.99, 23.841], [9.078, 7.608, 21.106], [5.596, 2.424, 21.991], [3.971, 2.672, 20.81], [3.602, 9.581, 23.799], [6.938, 10.417, 20.116], [10.358, 6.068, 22.008], [7.628, 7.768, 22.625], [3.952, 5.44, 20.229], [7.387, 3.424, 15.158], [6.54, 6.651, 19.255], [6.674, 4.991, 24.815], [2.868, 0.222, 18.317], [0.394, 7.69, 23.095], [5.522, 10.032, 23.781], [2.786, 1.987, 19.231], [6.502, 8.667, 21.229], [7.436, 2.856, 22.882], [6.135, 6.282, 22.046], [9.627, 2.388, 19.904], [3.41, 7.98, 21.36], [2.014, 2.652, 22.716], [0.876, 9.223, 19.958], [2.766, 0.724, 22.544], [6.088, 8.06, 23.951], [8.106, 8.362, 18.109], [7.824, 2.806, 18.634], [8.426, 4.606, 19.245], [6.407, 0.445, 22.164], [4.648, 4.276, 22.818], [2.21, 2.492, 15.494], [3.535, 6.721, 24.343], [2.957, 4.265, 21.708], [10.422, 5.826, 20.018], [0.371, 1.755, 16.041], [8.57, 9.447, 23.243], [9.914, 0.981, 22.687], [9.428, 3.062, 17.301], [8.927, 2.576, 24.921], [7.932, 0.701, 18.341], [1.863, 5.815, 22.309], [4.482, 1.467, 23.368], [8.762, 6.709, 15.804], [6.346, 3.601, 17.532], [8.204, 1.105, 23.802], [6.577, 1.987, 20.157], [10.202, 9.42, 21.974], [8.328, 4.232, 24.016], [7.06, 6.234, 16.802], [4.614, 9.923, 12.572], [1.503, 3.7, 20.248], [2.485, 7.848, 23.099], [1.481, 9.779, 22.848], [8.279, 9.921, 16.714], [2.892, 9.254, 19.619], [0.168, 4.799, 13.123], [9.958, 5.993, 14.528], [2.999, 3.712, 14.274], [4.615, 4.086, 15.205], [6.987, 5.868, 14.373], [3.867, 7.593, 18.736], [10.025, 3.041, 14.559], [9.162, 8.579, 15.501], [5.592, 9.352, 19.035], [10.323, 0.067, 17.225], [1.742, 5.334, 17.883], [8.756, 4.636, 12.879], [4.448, 0.578, 14.796], [3.706, 3.502, 18.212], [1.522, 7.241, 15.602], [3.518, 5.328, 18.323], [0.958, 6.513, 12.538], [6.189, 4.652, 16.028], [4.69, 7.807, 13.8], [7.882, 9.707, 13.425]]}, "structure_after_r2SCAN": {"cell_angstrom": [10.5, 10.5, 30.0], "elements": "Si O O Si Si Si Si O O Si Si O Si O O O O O O Si O O Si O O O O Si O Si O Si O O O O O O Si O O O Si O Si O Si Si O Si O Si Si O O Si O O O O O O O Si O Si O O O O O O O O O O Hf O O O O O O Hf Hf O Hf Hf Hf Hf O Hf O O Hf Hf Hf O O O O O O Hf Hf O O O O O O O Hf O O Hf O O O O O Hf O Hf O O O O O O O Hf O Hf O Hf Hf O O O Hf O Hf Hf Nb O Nb O O O O O O O O O Tl O Tl Nb O Nb Tl Tl", "tags": "11100111110010101000110110011010100010101011100001110010100110110111010111121121121111111211121121112122112111212211122121112212122112112111221111111111111111111111", "positions_angstrom": [[1.113, 10.505, 12.97], [4.593, 5.107, 10.205], [3.396, 7.418, 11.547], [3.596, 3.694, 6.419], [5.059, 10.08, 8.239], [7.24, 5.191, 12.753], [8.677, 2.614, 14.461], [10.202, 10.113, 12.16], [3.853, 2.373, 13.12], [1.837, 7.854, 11.921], [6.963, 6.134, 8.006], [6.933, 4.547, 8.297], [10.15, 9.308, 10.714], [4.485, 0.013, 5.028], [1.737, 3.471, 12.715], [4.47, 0.942, 7.543], [8.901, 1.34, 15.469], [0.477, 1.61, 7.686], [4.698, 9.013, 7.091], [1.615, 8.083, 6.878], [8.194, 1.979, 13.032], [10.319, 5.885, 9.118], [4.222, 6.594, 6.372], [7.978, 3.165, 10.591], [5.124, 6.316, 16.947], [10.227, 4.294, 7.028], [6.672, 10.283, 8.405], [5.477, 10.214, 11.227], [1.908, 0.946, 11.887], [5.058, 1.201, 6.025], [6.401, 3.808, 12.404], [3.952, 9.093, 5.627], [10.008, 10.38, 9.517], [4.401, 7.62, 5.091], [2.312, 8.982, 5.668], [0.42, 6.954, 6.805], [3.798, 5.174, 12.722], [8.428, 6.353, 7.304], [4.324, 3.618, 9.551], [5.656, 6.439, 7.114], [1.043, 8.47, 10.641], [4.059, 3.789, 7.966], [2.685, 2.356, 11.968], [3.288, 2.803, 10.524], [7.176, 3.216, 9.185], [4.502, 2.638, 5.575], [7.608, 0.792, 7.506], [0.862, 3.185, 7.503], [8.03, 2.126, 8.378], [7.399, 7.673, 10.688], [1.901, 9.047, 13.053], [0.817, 4.913, 9.956], [9.959, 5.845, 7.544], [2.048, 3.235, 6.403], [8.919, 8.251, 10.749], [10.395, 0.1, 7.94], [6.935, 7.171, 9.237], [1.39, 3.783, 8.93], [3.802, 5.15, 5.77], [4.617, 10.051, 9.806], [6.424, 1.081, 11.412], [8.996, 0.065, 7.077], [10.528, 4.475, 11.264], [3.531, 5.774, 11.259], [0.916, 9.347, 7.679], [7.176, 2.473, 11.841], [5.68, 2.742, 9.571], [6.493, 8.911, 11.176], [6.688, 1.162, 6.19], [2.165, 5.647, 10.405], [2.917, 7.122, 7.286], [7.164, 6.407, 11.665], [4.208, 0.396, 20.895], [10.279, 6.312, 17.635], [6.835, 9.516, 16.309], [7.329, 0.752, 24.998], [6.364, 8.078, 17.591], [1.861, 1.425, 20.671], [9.259, 6.528, 23.358], [9.496, 10.565, 20.468], [1.576, 2.526, 18.145], [10.523, 4.488, 22.616], [0.97, 0.654, 14.413], [10.925, 0.842, 19.182], [9.182, 6.898, 19.271], [1.788, 5.074, 14.576], [0.594, 4.471, 18.687], [5.757, 7.63, 20.522], [0.758, 2.881, 21.679], [5.857, 6.328, 23.867], [9.642, 7.922, 21.131], [6.151, 2.778, 22.025], [4.502, 2.965, 20.866], [4.17, 9.92, 23.826], [7.458, 10.76, 20.15], [10.926, 6.396, 22.069], [8.196, 8.106, 22.652], [4.487, 5.765, 20.243], [7.542, 3.578, 15.055], [7.067, 6.901, 19.194], [7.241, 5.33, 24.841], [3.343, 0.506, 18.353], [0.961, 8.029, 23.122], [6.089, 10.371, 23.807], [3.303, 2.279, 19.282], [7.102, 9.005, 21.251], [8.003, 3.195, 22.908], [6.678, 6.648, 22.055], [10.159, 2.718, 19.93], [4.003, 8.308, 21.386], [2.581, 2.991, 22.742], [1.398, 9.539, 19.993], [3.333, 1.063, 22.57], [6.655, 8.399, 23.978], [8.68, 8.474, 17.958], [8.252, 3.142, 18.6], [8.904, 4.886, 19.298], [6.974, 0.784, 22.19], [5.215, 4.615, 22.844], [2.44, 2.672, 15.491], [4.103, 7.06, 24.37], [3.519, 4.596, 21.738], [10.939, 6.038, 20.104], [0.629, 2.032, 16.03], [9.138, 9.786, 23.269], [10.482, 1.32, 22.713], [9.893, 3.34, 17.299], [9.494, 2.915, 24.947], [8.344, 1.0, 18.354], [2.43, 6.154, 22.335], [5.05, 1.806, 23.394], [9.343, 7.106, 16.061], [6.872, 4.02, 17.484], [8.771, 1.444, 23.828], [7.088, 2.336, 20.177], [10.773, 9.775, 22.002], [8.895, 4.571, 24.043], [7.465, 6.595, 16.411], [4.629, 10.064, 12.55], [2.072, 3.988, 20.276], [3.053, 8.187, 23.125], [2.048, 10.118, 22.874], [8.698, 10.21, 16.729], [3.409, 9.539, 19.644], [0.214, 4.91, 13.171], [10.018, 6.111, 14.599], [3.215, 3.907, 14.241], [4.725, 4.285, 15.357], [6.624, 5.836, 14.1], [4.388, 7.895, 18.73], [10.194, 3.231, 14.469], [9.588, 8.941, 15.434], [6.17, 9.541, 19.091], [10.726, 0.379, 17.25], [2.268, 5.578, 17.923], [8.778, 4.76, 12.933], [4.107, 0.528, 14.885], [4.249, 3.765, 18.265], [2.003, 7.286, 15.578], [4.04, 5.589, 18.365], [1.04, 6.607, 12.57], [6.436, 4.926, 15.874], [4.824, 7.94, 13.714], [7.938, 9.731, 13.51]]}, "run_times": ["melt and quench of 2 cells with the learned potential PET-MAD, 64 runs (164 atoms): 2,164 to 11,485 s each on 4 vCPUs (AMD EPYC, Intel Xeon).", "r²SCAN relaxation, 126 runs (164 atoms): 118 to 1,470 s each on 16 vCPUs (AMD EPYC, Intel Xeon).", "HSE06 single point, 4 runs (164 atoms): 446 to 1,003 s each on 16 vCPUs (AMD EPYC, Intel Xeon)."]}